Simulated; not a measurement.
{"title": "On LaF₃(0001), one La atom takes 2 PEt₃", "sort": "ligand addition", "process": "A model of a step in thermal atomic layer etching. Materials and reagents are varied systematically, so this pair needn't be a known or workable etch.", "surface": "LaF₃(0001). The reacting atom is one of the top La atoms, chosen for its low coordination. It starts with 9 F as neighbours, of which no F is terminal.", "notation": "Each energy is that of its equation's right side less the left, so it's negative where energy is released. What isn't in square brackets is a gas. PEt₃ is triethylphosphine.", "series": [{"series": "On fluorides and fluorinated surfaces, a metal atom takes 2 PEt₃", "what_changes": "the surface", "here": "LaF₃(0001)"}, {"series": "On LaF₃(0001), one La atom takes 2 of a neutral base", "what_changes": "the ligand", "here": "PEt₃"}, {"series": "On LaF₃(0001), one La atom takes one PEt₃ after another", "what_changes": "their number", "here": 2}], "method": {"slab": "The slab was cut from the crystal, at r²SCAN+rVV10's lattice, as a stoichiometric and nonpolar one whose ending the learned potential PET-MAD chose. Both its sides were relaxed in r²SCAN+rVV10 before its lowest atoms were held. For this record DFT relaxed all but the 24 held atoms of the slab's 108 (La₂₇F₈₁), in a periodic cell of 12.39 by 12.39 Å at 60° (1.33 nm²) that is 30 Å high.", "dft": "Plane-wave PAW DFT in our DFT code, with a cutoff of 570 eV (around which the plane waves fade out), the Γ point alone, Gaussian smearing of 0.02 eV and a dipole correction. Each gas is one molecule in a box, at the same cutoff. Structures were converged on r²SCAN+rVV10's own forces, to 0.03 eV/Å unless a doubt says otherwise, by our optimiser, in which a learned potential only chooses the next point. Each energy is then a single point with a search for lower electronic states, magnetic ones included. The values in HSE06-D3(BJ), rev-vdW-DF2, RPBE and ωB97M-V are such single points on r²SCAN+rVV10's structures, and not those methods' own minima or saddles. RPBE has no dispersion term, so can put a state that dispersion binds, as it does a large adsorbed molecule, far too high.", "search": "Each changed surface was searched with the potential PET-MAD-S 1.6, learned from r²SCAN without spin, with D3(BJ) added, in 240 to 480 relaxations from random starts, short hot dynamics, ligands placed anew and hops of anions. Only forms in which every ligand is whole and bonded to the reacting atom, and no other metal atom has moved by over 1.6 Å, were counted. Those counts include a deeper search, from new starts and with more moves of anions, for the surface without its La atom and 3 F. The vacancy was also searched without the limit on moves, which gained 0.1 eV at most. Molecules' shapes and spins were searched with the learned potential OrbMol-v2. DFT relaxed the lowest one or few of each, and its own lowest is given. A lower form may exist.", "crystal": "The bulk crystal is LaF₃ in the space group P-3c1, relaxed in r²SCAN+rVV10, with a 4×4×3 mesh of k-points."}, "known_errors": ["This sort of step hasn't been checked against measurements on surfaces.", "A search with twice the effort and another seed led DFT to a form of one of the changed surfaces over 0.1 eV lower in 11 of 46 repeated cases (by up to 1.33 eV). Those repeats were made without any deeper search. On halides, slabs with 1.5 to 2.1 times the atoms changed 12 cases' energies by 0.076 eV on average (2.1% of their mean size), and by at most 0.22. VASP, on the same structures and where it found the same total moments, changed 26 cases' energies by 0.035 eV on average (1.3% of their mean size), and by at most 0.18. A finer k-mesh changed 24 cases' energies by 0.007 eV on average (0.2% of their mean size), and by at most 0.08.", "With two or more ligands on the atom, one search alone can miss a far lower form. ", "Molecules and crystals passed our check of the changes between like cases, against measured or tabulated enthalpies, which include the vibrations that these energies lack. r²SCAN+rVV10's mean errors, with their shares of the enthalpies' mean size, were 0.17 eV (5%) for 19 sublimations of halides, 0.10 eV (9%) for 13 gaseous dimers and adducts, 0.31 eV (33%) for 9 gas reactions that each exchange two to four F for Cl (half of it from InF₃ alone) and 0.33 eV (35%) for 4 reactions that form gaseous acetylacetonates. In the first two groups its values mostly lie above the enthalpies. On r²SCAN+rVV10's structures the four shares were 4, 8, 50 and 52% in HSE06-D3(BJ); 11, 10, 39 and 46% in rev-vdW-DF2; 43, 42, 41 and 53% in RPBE; 4, 5, 35 and 24% in ωB97M-V.", "Energies are electronic ones, extrapolated to no smearing, with no zero-point, thermal or entropy terms and no spin–orbit coupling. They hold for this slab and coverage, and the slab's size wasn't varied for this case.", "These are differences between minima. No barrier was calculated, nor any decomposition of the ligands, and each gas is the one written molecule, though some would condense or form larger ones."], "values": [{"quantity": "energy for the atom to leave as its plain halide", "definition": "[the starting surface] → [the surface without its La atom and 3 F] + LaF₃", "eV": {"r²SCAN+rVV10": 6.3, "HSE06-D3(BJ)": 5.88, "rev-vdW-DF2": 5.32, "RPBE": 3.04, "ωB97M-V": 6.5}, "agreement": "The 4 methods with dispersion agree on the sign, and span 1.18 eV, or 19% of r²SCAN+rVV10's value. RPBE, without dispersion, has the same sign as r²SCAN+rVV10."}, {"quantity": "energy of the whole removal from this site", "definition": "[the starting surface] + 2 PEt₃ → [the surface without its La atom and 3 F] + LaF₃(PEt₃)₂", "eV": {"r²SCAN+rVV10": 4.55, "HSE06-D3(BJ)": 4.01, "rev-vdW-DF2": 3.73, "RPBE": 2.21, "ωB97M-V": 4.75}, "agreement": "The 4 methods with dispersion agree on the sign, and span 1.02 eV, or 22% of r²SCAN+rVV10's value. RPBE, without dispersion, has the same sign as r²SCAN+rVV10."}, {"quantity": "energy of the whole removal from the bulk crystal", "definition": "[one La atom's share of the bulk crystal] + 2 PEt₃ → LaF₃(PEt₃)₂", "eV": {"r²SCAN+rVV10": 2.81, "HSE06-D3(BJ)": 2.54, "rev-vdW-DF2": 2.34, "RPBE": 1.55, "ωB97M-V": 2.98}, "agreement": "The 4 methods with dispersion agree on the sign, and span 0.64 eV, or 23% of r²SCAN+rVV10's value. RPBE, without dispersion, has the same sign as r²SCAN+rVV10."}], "notes": ["In 144 relaxations, from the site as it was prepared, the potential found no minimum for the La atom with 2 PEt₃ on it, or for a state on the way to it. Most often a ligand was no longer bonded to the reacting atom. So the values that need it aren't given."], "states": {"about": "All of these are r²SCAN+rVV10's, unless a key names another method. An atom's number is its place in the cell, and a bonded neighbour is any atom within about 1.3 times the sum of the covalent radii. A slab's gap and edges are those of the whole thin slab at its k-points, surface states and underside included, so they aren't the material's own. Where a molecule has no bound empty level, its LUMO is a state of its box. The dipole is the whole cell's, and is positive where its positive end is on top. Numbers differ from state to state. Positions are those of the reacting atom, its ligands and their bonded neighbours, or of the atoms around a vacancy, with the vacuum along +z.", "each": [{"state": "the starting surface", "formula": "La₂₇F₈₁", "bonded_neighbours_Å": {"La27": "9 F at 2.37 to 2.97"}, "bonds_that_tie_it_to_the_surface_Å": {"La27": [2.37, 2.41, 2.42, 2.43, 2.48, 2.49, 2.51, 2.59, 2.97]}, "bader_charges_e": {"La27": 2.39}, "gap_eV": {"r²SCAN+rVV10": 6.93, "HSE06-D3(BJ)": 9.03}, "band_edges_from_the_vacuum_eV": {"r²SCAN+rVV10": {"highest_filled": -8.97, "lowest_empty": -2.04}, "HSE06-D3(BJ)": {"highest_filled": -10.04, "lowest_empty": -1.01}}, "dipole_e_Å": 0.01, "positions_Å": "La27 4.07 2.27 14.47; F65 6.55 1.16 13.26; F75 4.26 2.13 12.07; F83 3.93 4.47 13.26; F84 1.91 1.52 13.26; F85 4.13 0.00 13.67; F86 2.06 3.58 15.10; F87 6.19 3.58 14.66; F98 5.65 0.96 15.67; F99 2.54 0.83 15.67"}, {"state": "the surface with 1 PEt₃ on its La atom", "formula": "La₂₇PC₆H₁₅F₈₁", "other_starts_relaxed_by_dft_lie_higher_by_eV": [0.03, 0.12], "bonded_neighbours_Å": {"La27": "9 F at 2.42 to 2.92, P109 3.18"}, "bonds_that_tie_it_to_the_surface_Å": {"La27": [2.42, 2.42, 2.45, 2.49, 2.49, 2.49, 2.55, 2.73, 2.92]}, "ligands'_bonds_to_metal_atoms_Å": ["PEt₃: P109–La27 3.18"], "rise_from_its_starting_place_Å": 0.07, "bader_charges_e": {"La27": 2.35, "P109": 1.56, "sum over the ligands": 0.12}, "gap_eV": {"r²SCAN+rVV10": 4.22, "HSE06-D3(BJ)": 5.56}, "dipole_e_Å": 0.42}, {"state": "PEt₃", "formula": "PC₆H₁₅", "other_starts_relaxed_by_dft_lie_higher_by_eV": [0.1], "bader_charges_e": {"P1": 1.51}}, {"state": "the surface without its La atom and 3 F", "formula": "La₂₆F₇₈", "other_starts_relaxed_by_dft_lie_higher_by_eV": [0.05, 0.15], "bonded_neighbours_Å": {"F82": "La15 2.37, La26 2.47, La14 2.67", "F73": "La25 2.37, La26 2.58, La24 2.66", "F81": "La5 2.45, La24 2.46, La22 2.61", "F94": "La7 2.43, La19 2.55, La25 2.61", "F84": "La19 2.33, La22 2.37", "F83": "La7 2.31, La14 2.42", "F95": "La14 2.32, La15 2.37", "La15": "8 F at 2.37 to 2.96"}, "gap_eV": {"r²SCAN+rVV10": 6.39, "HSE06-D3(BJ)": 8.53}, "dipole_e_Å": 0.2, "positions_Å": "La15 0.14 2.26 14.46; F73 4.30 2.24 11.92; F81 4.04 4.77 13.41; F82 2.01 1.29 13.35; F83 4.10 -0.75 15.29; F84 -5.83 3.83 15.07; F94 6.53 1.07 13.49; F95 1.17 0.60 15.81"}, {"state": "LaF₃(PEt₃)₂", "formula": "LaP₂C₁₂H₃₀F₃", "other_starts_relaxed_by_dft_lie_higher_by_eV": [0.04], "bonded_neighbours_Å": {"La1": "F2 2.15, F4 2.15, F3 2.18, P27 3.18, P5 3.23"}, "bader_charges_e": {"La1": 2.17, "F2": -0.78, "F3": -0.78, "F4": -0.78, "P5": 1.51, "P27": 1.53}, "homo_lumo_gap_eV": {"r²SCAN+rVV10": 4.88, "HSE06-D3(BJ)": 5.6}, "positions_Å": "La1 12.36 11.17 10.58; F2 12.89 9.94 8.90; F3 12.47 13.30 10.15; F4 13.18 10.61 12.49; P5 10.52 8.56 11.04; C6 11.81 7.26 10.84; C7 12.81 7.21 12.00; C8 9.69 8.11 12.63; C9 10.20 8.92 13.81; C10 9.27 8.03 9.79; C11 9.76 8.21 8.36; H12 11.31 6.29 10.72; H13 12.33 7.48 9.91; H14 12.33 6.90 12.93; H15 13.60 6.50 11.78; H16 13.26 8.19 12.18; H17 8.62 8.28 12.49; H18 9.82 7.04 12.80; H19 11.28 8.84 13.93; H20 9.98 9.98 13.68; H21 9.73 8.60 14.74; H22 8.99 6.99 9.99; H23 8.38 8.64 9.97; H24 10.62 7.57 8.15; H25 10.08 9.23 8.17; H26 8.98 7.95 7.65; P27 9.53 12.49 9.95; C28 9.28 13.96 11.03; C29 8.17 14.93 10.64; C30 9.82 13.23 8.29; C31 10.15 12.18 7.24; C32 7.86 11.75 9.80; C33 7.32 11.25 11.14; H34 9.13 13.59 12.05; H35 10.26 14.46 11.03; H36 7.19 14.44 10.65; H37 8.12 15.76 11.34; H38 8.32 15.34 9.65; H39 8.94 13.81 7.99; H40 10.66 13.91 8.42; H41 10.35 12.65 6.27; H42 9.33 11.47 7.09; H43 11.04 11.60 7.50; H44 7.17 12.47 9.35; H45 7.95 10.92 9.10; H46 7.13 12.08 11.83; H47 6.39 10.69 11.02; H48 8.05 10.59 11.63"}, {"state": "LaF₃", "formula": "LaF₃", "bonded_neighbours_Å": {"La1": "F2 2.10, F3 2.10, F4 2.10"}, "bader_charges_e": {"La1": 2.24, "F4": -0.75}}]}, "run_times": ["r²SCAN+rVV10 relaxation in our DFT code, with the learned potential PET-MAD choosing the steps, 10 runs (104 to 130 atoms): 36 to 250 s each on 16 vCPUs (AMD EPYC, Intel Xeon).", "r²SCAN+rVV10 single point in our DFT code, with a search for lower electronic states, 10 runs (104 to 130 atoms): 54 to 177 s each on 16 vCPUs (AMD EPYC, AMD EPYC 9755, Intel Xeon 6975P-C).", "search for low forms with the learned potential PET-MAD and D3(BJ), 6 runs (104 to 130 atoms): 1,182 to 3,701 s each on 16 vCPUs (AMD EPYC, Intel Xeon).", "search for low forms with the learned potential PET-MAD and D3(BJ) (108 atoms): 1,878 s on 32 vCPUs (AMD EPYC).", "rev-vdW-DF2 single point in our DFT code, with a search for lower electronic states, 4 runs (104 to 130 atoms): 42 to 194 s each on 16 vCPUs (AMD EPYC, Intel Xeon).", "RPBE single point in our DFT code, with a search for lower electronic states, 4 runs (104 to 130 atoms): 34 to 100 s each on 16 vCPUs (AMD EPYC).", "HSE06-D3(BJ) single point in our DFT code, with a search for lower electronic states, 3 runs (104 to 130 atoms): 15 to 18 s each on one H100.", "ωB97M-V single point in our DFT code, with a search for lower electronic states, 3 runs (104 to 108 atoms): 33 to 36 s each on one H200.", "ωB97M-V single point in our DFT code, with a search for lower electronic states (130 atoms): 48 s on one H100.", "search for a molecule's low forms with the learned potential OrbMol-v2, 3 runs (4 to 48 atoms): 17 to 312 s each on 8 vCPUs (AMD EPYC, Intel Xeon).", "r²SCAN+rVV10 relaxation of a molecule in our DFT code, with the learned potential OrbMol-v2 choosing the steps, 5 runs (4 to 48 atoms): 30 to 228 s each on 16 vCPUs (AMD EPYC, Intel Xeon).", "r²SCAN+rVV10 single point of a molecule in our DFT code, with a search for lower electronic states, 3 runs (4 to 22 atoms): 30 to 63 s each on 8 vCPUs (AMD EPYC).", "rev-vdW-DF2 single point of a molecule in our DFT code, with a search for lower electronic states, 2 runs (4 to 22 atoms): 22 to 40 s each on 8 vCPUs (AMD EPYC).", "RPBE single point of a molecule in our DFT code, with a search for lower electronic states, 2 runs (4 to 22 atoms): 13 to 18 s each on 8 vCPUs (AMD EPYC).", "HSE06-D3(BJ) single point of a molecule in our DFT code, with a search for lower electronic states (22 atoms): 15 s on one H200.", "ωB97M-V single point of a molecule in our DFT code, with a search for lower electronic states (22 atoms): 21 s on one H200.", "r²SCAN+rVV10 single point of a molecule in our DFT code, with a search for lower electronic states, 2 runs (48 atoms): 142 to 228 s each on 16 vCPUs (AMD EPYC 9755, Intel Xeon Platinum 8259CL).", "rev-vdW-DF2 single point of a molecule in our DFT code, with a search for lower electronic states (48 atoms): 80 s on 16 vCPUs (AMD EPYC).", "RPBE single point of a molecule in our DFT code, with a search for lower electronic states (48 atoms): 70 s on 16 vCPUs (AMD EPYC).", "HSE06-D3(BJ) single point of a molecule in our DFT code, with a search for lower electronic states (48 atoms): 17 s on one H100.", "ωB97M-V single point of a molecule in our DFT code, with a search for lower electronic states (48 atoms): 41 s on one H100.", "HSE06-D3(BJ) single point of a molecule in our DFT code, with a search for lower electronic states (4 atoms): 27 s on 8 vCPUs (AMD EPYC).", "ωB97M-V single point of a molecule in our DFT code, with a search for lower electronic states (4 atoms): 84 s on 8 vCPUs (AMD EPYC).", "HSE06-D3(BJ) single point in our DFT code, with a search for lower electronic states (104 atoms): 16 s on one H200.", "r²SCAN+rVV10 single point of the bulk crystal in our DFT code, with a search for lower electronic states (24 atoms): 11 s on 16 vCPUs (AMD EPYC).", "rev-vdW-DF2 single point of the bulk crystal in our DFT code, with a search for lower electronic states (24 atoms): 9 s on 16 vCPUs (AMD EPYC).", "RPBE single point of the bulk crystal in our DFT code, with a search for lower electronic states (24 atoms): 9 s on 16 vCPUs (AMD EPYC).", "HSE06-D3(BJ) single point of the bulk crystal in our DFT code, with a search for lower electronic states (24 atoms): 364 s on 16 vCPUs (AMD EPYC).", "ωB97M-V single point of the bulk crystal in our DFT code, with a search for lower electronic states (24 atoms): 36 s on one H200."]}